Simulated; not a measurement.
{"formula": "TiIrAuZn", "space_group": "P4mm", "property": "plasma frequency and Fermi velocity", "method": {"name": "r²SCAN", "program": "The DFT code and BoltzTraP2 26.3.1", "known_error": "In our tests on 28 metals, its plasma frequencies missed the measured ones by 13% in the median and were mostly too high, most of all in the magnets Fe and FeSn, at 1.7 and 2.6 times the measured."}, "notes": ["BoltzTraP2 interpolated the bands from 312 irreducible k-points. The sums over the Fermi surface are at 300 K, without spin–orbit coupling. The plasma frequency is Drude's, unscreened. All electrons are taken to have one mean free path λ, which isn't calculated. Correlations that make electrons heavier are left out."], "values": {"plasma_frequency_eV": 4.55, "rms_fermi_velocity_1e5_m_per_s": 4.99, "resistivity_times_mean_free_path_1e-16_ohm_m2": 12.9, "lowest_plasma_frequency_eV": 4.43, "highest_plasma_frequency_eV": 4.6, "resistivity_times_mean_free_path_along_best_axis_1e-16_ohm_m2": 11.6, "resistivity_times_mean_free_path_along_worst_axis_1e-16_ohm_m2": 16.6}, "structure": {"cell": {"a": 2.95, "c": 7.034}, "sites": [["Ti", "1a", 0, 0, 0], ["Ir", "1b", 0.5, 0.5, 0.2225], ["Au", "1b", 0.5, 0.5, 0.7149], ["Zn", "1a", 0, 0, 0.4598]], "relaxed_in": "r²SCAN", "starting_structure": "a calculated one from the Alexandria database"}, "ground_state": {"method": "r²SCAN", "program": "dft", "energy_above_hull_meV_per_atom": 53, "magnetic_order": "none"}, "notes_on_the_results": {"notes": ["The plasma frequency is 4.60 eV in the ab plane and 4.43 along c, with a root mean square of 4.55. On their own k-mesh, these sums have 0.49 states per eV and atom at the Fermi level.", "The resistivity times λ is 11.6 × 10⁻¹⁶ Ω m² in the ab plane and 16.6 along c, with a harmonic mean of 12.9."]}, "run_times": {"this_property": ["r²SCAN single point with band energies, 3 runs (4 atoms, 726 k-points): from 15 s (bands at 126 k-points) to 28 s (bands at 320 k-points) on 4 vCPUs (Intel Xeon), summing to 60 s.", "BoltzTraP2, band interpolation and Boltzmann transport, 2 runs (4 atoms, 6 bands): 8 s (126 irreducible k-points) and 9 s (312 irreducible k-points) on 4 vCPUs (AMD EPYC).", "Together these used 5.1 vCPU-minutes."]}}